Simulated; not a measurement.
{"formula": "LaCo2GeB", "space_group": "I4mm", "property": "band gap", "method": {"name": "HSE06, without phonons or spin–orbit coupling", "program": "dft", "known_error": "In our tests HSE06 closed several narrow gaps, of up to 0.3 eV, and an optical one of 0.75 eV. A zero can also be false where the real crystal has a lower symmetry."}, "notes": ["The remaining notes are on the crystal's structure and ground state.", "r²SCAN puts the magnetic metals Cr, Fe and Co too low in energy beside many of their compounds, so one that has been made can seem unstable, most of all where that element is among its competing phases."], "values": {"band_gap_eV": 0.0}, "structure": {"cell": {"a": 3.725, "c": 11.007}, "sites": [["La", "2a", 0, 0, 0], ["Co", "4b", 0, 0.5, 0.2227], ["Ge", "2a", 0, 0, 0.3459], ["B", "2a", 0, 0, 0.6584]], "relaxed_in": "r²SCAN", "starting_structure": "a calculated one from the Open Quantum Materials Database"}, "ground_state": {"method": "r²SCAN", "program": "dft", "energy_above_hull_meV_per_atom": 81, "band_gap_eV": 0.0, "magnetic_order": "none"}, "run_times": {"this_property": ["HSE06 single point with band energies (5 atoms, 243 k-points, bands at 8 k-points): 18 s on 16 vCPUs (AMD EPYC)."]}}